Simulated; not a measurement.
{"formula": "Ni2TiIn", "space_group": "Fm-3m", "property": "plasma frequency and Fermi velocity", "method": {"name": "r²SCAN", "program": "The DFT code and BoltzTraP2 26.3.1", "known_error": "In our tests on 28 metals, its plasma frequencies missed the measured ones by 13% in the median and were mostly too high, most of all in the magnets Fe and FeSn, at 1.7 and 2.6 times the measured."}, "notes": ["BoltzTraP2 interpolated the bands from 120 irreducible k-points. The sums over the Fermi surface are at 300 K, without spin–orbit coupling. The plasma frequency is Drude's, unscreened. All electrons are taken to have one mean free path λ, which isn't calculated. Correlations that make electrons heavier are left out."], "caution": "The crystal's structure or ground state is in some doubt; see the notes after the results.", "values": {"plasma_frequency_eV": 3.96, "rms_fermi_velocity_1e5_m_per_s": 3.09, "resistivity_times_mean_free_path_1e-16_ohm_m2": 10.3}, "structure": {"cell": {"a": 6.067}, "sites": [["Ni", "8c", 0.25, 0.25, 0.25], ["Ti", "4a", 0, 0, 0], ["In", "4b", 0.5, 0.5, 0.5]], "relaxed_in": "r²SCAN", "starting_structure": "a calculated one from the Materials Project"}, "ground_state": {"method": "r²SCAN", "program": "dft", "energy_above_hull_meV_per_atom": 22, "magnetic_order": "none"}, "notes_on_the_results": {"notes": ["The remaining notes are on the crystal's structure and ground state.", "Learned potentials relaxed some other structures of this formula and put them higher, and DFT didn't calculate them, so one may still be lower."]}, "run_times": {"this_property": ["r²SCAN single point with band energies, 3 runs (4 atoms, 9×9×9 k-mesh): from 4 s (bands at 56 k-points) to 6 s (bands at 320 k-points) on 4 vCPUs (AMD EPYC), summing to 15 s.", "BoltzTraP2, band interpolation and Boltzmann transport, 2 runs (4 atoms, 4 bands): 4 s (56 irreducible k-points) and 4 s (120 irreducible k-points) on 4 vCPUs (Intel Xeon).", "Together these used 92 vCPU-seconds."]}}